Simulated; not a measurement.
{"formula": "TiNbNi2Si4", "space_group": "P4mm", "property": "orbital make-up of the electronic states", "method": {"name": "r²SCAN, with Löwdin's projections of the states", "program": "our DFT code", "known_error": "In our tests on 61 crystals, our DFT code and VASP agreed within 0.05 eV on a centre and 1 point on a share nine times in ten, but another choice of orbitals often changes a share by 10 to 60% of itself, and typically moves a centre by 0.1 eV, or by 0.3 for an early metal's d and 0.7 for a metal's p."}, "notes": ["Our DFT code projects the states on free atoms' orbitals, made orthogonal by Löwdin's method, and our own script averages over energy, so counts and shares are approximate.", "A shell's centre is the mean energy of the middle 80% of its filled states, over all its element's atoms, and its marks are the means around their 10% and 90% points. Its count includes its share of the bonds, so a formally empty shell has one too.", "Energies are from the Fermi level, and states are counted down to −12 eV, or −17 for Ti 3d, Nb 4d and Si 3p. A shell may have gaps between its marks, so its centre is a mean and needn't be a level. Weight in a distant band can pull a mark far out, and the centre too.", "Densities of states are of both spins, and are converged to about 5%, except beside narrow peaks and in dips. Those at the Fermi level are averaged over about 0.1 eV, so beside a steep edge they take in its tail.", "The rest of the states lies in shells that aren't named, such as most elements' outer s, or in no orbital, as between the atoms. Most metals' empty p shells aren't projected on, so their neighbours' counts and shares take in part of that weight."], "caution": "The crystal's structure or ground state is in some doubt; see the notes after the results.", "structure": {"cell": {"a": 3.56, "c": 8.547}, "sites": [["Ti", "1a", 0, 0, 0], ["Nb", "1b", 0.5, 0.5, 0.4639], ["Ni", "2c", 0.5, 0, 0.7381], ["Si", "1a", 0, 0, 0.5665], ["Si", "1b", 0.5, 0.5, 0.9064], ["Si", "2c", 0.5, 0, 0.2294]], "relaxed_in": "r²SCAN", "starting_structure": "a calculated one from the Open Quantum Materials Database"}, "values": {"filled_shells": {"Ti 3d": {"electrons_per_atom": 3.1, "centre_eV": -2.03, "lower_mark_eV": -5.9, "upper_mark_eV": -0.3}, "Nb 4d": {"electrons_per_atom": 4.6, "centre_eV": -2.75, "lower_mark_eV": -7.0, "upper_mark_eV": -0.5}, "Ni 3d": {"electrons_per_atom": 8.8, "centre_eV": -2.62, "lower_mark_eV": -4.5, "upper_mark_eV": -1.1}, "Si 3p": {"electrons_per_atom": 2.9, "centre_eV": -3.9, "lower_mark_eV": -8.0, "upper_mark_eV": -1.3}}, "states_at_the_fermi_level_per_eV_per_atom": 0.41, "mean_states_per_eV_per_atom_in_ranges_from_the_fermi_level": {"−1.5 to 0 eV": 0.61, "−0.3 to 0 eV": 0.52, "0 to 0.3 eV": 0.44, "0 to 1.5 eV": 0.32}, "shares_at_the_fermi_level_percent": {"Ti 3d": 30, "Ni 3d": 25, "Nb 4d": 20, "Si 3p": 19, "the rest": 6}, "states_at_the_fermi_level_per_eV_per_atom_of_its_element": {"Ti 3d": 0.97, "Nb 4d": 0.65, "Ni 3d": 0.41, "Si 3p": 0.16}}, "ground_state": {"method": "r²SCAN", "program": "our DFT code", "energy_above_hull_meV_per_atom": 69, "magnetic_order": "ferromagnetic"}, "notes_on_the_results": {"notes": ["Within 1.5 eV of the Fermi level the density of states, per eV and atom and averaged over about 0.1 eV, is highest (1.10) at the lower end of that range. Within 1.5 eV of the Fermi level it is lowest (0.12) at +1.05 eV.", "The remaining notes are on the crystal's structure and ground state.", "DFT often gives a metal weak moments that the real one lacks, so this one's may not be real."]}, "run_times": {"this_property": ["Our DFT code, r²SCAN single point with density of states (8 atoms, 400 k-points, 2,592-point k-mesh for the density of states, spin-polarised): 44 s on 16 vCPUs (AMD EPYC)."]}}